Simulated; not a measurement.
{"title": "Dissociative adsorption, on bare Cu(100): H₂O dissociates at a bond to H", "sort": "dissociative adsorption", "process": "Steps of this sort occur in chemical vapour and atomic layer deposition. These molecules and this surface are one of many combinations that were calculated for comparison, and need not be a working process.", "equation": "H₂O → OH* + H*", "notation": "A star marks what is bound to the surface.", "surface": "bare Cu(100)", "molecules": ["H₂O, water"], "series": [{"series": "on several surfaces: H₂O dissociates at a bond to H", "what_changes": "the surface", "here": "bare Cu(100)"}, {"series": "on bare Cu(100): HY dissociates at a bond to H", "what_changes": "the molecule HY", "here": "H₂O"}], "method": {"slab": "The slab was cut from the bulk crystal, with 4 atomic layers. The lowest 2 are held at the bulk's places. The cell has r²SCAN+rVV10's own lattice constants. For this record DFT relaxed all but the 32 held atoms of the slab's 64 (Cu₆₄), in a periodic cell of 10.07 by 10.07 Å at 90° (1.01 nm²) that is 20 Å high.", "dft": "Plane-wave PAW DFT in our DFT code, with a cutoff of 540 eV (around which the plane waves fade out), a 4×4 mesh of k-points shifted from Γ by 0.5 and 0.5 of a step, Gaussian smearing of 0.2 eV and a dipole correction. Each gas is one molecule in a box, at the same cutoff. Structures were converged on r²SCAN+rVV10's own forces, to 0.03 eV/Å unless a doubt says otherwise, by our optimiser, in which a learned potential only chooses the next point. Each energy is then a single point with a search for lower electronic states, magnetic ones included. The values in rev-vdW-DF2 and RPBE are such single points on r²SCAN+rVV10's structures, and not those methods' own minima or saddles. RPBE has no dispersion term, so can put a state that dispersion binds, as it does a large adsorbed molecule, far too high.", "search": "Paths were searched with the potential PET-MAD (PET-MAD-S 1.6, learned from r²SCAN without spin), with D3(BJ) added. From 3 choices of reacting atoms it relaxed 215 poses with the bonds half made, tried to climb from 27 of them to saddles, and drove the bonds from 20 other starts, and found 36 paths, repeats included. The choices were of these sorts: over one Cu atom; with the molecule's H brought to a Cu atom bonded to eight Cu, and its O to a Cu atom bonded to eight Cu. A second learned potential made 138 further searches for saddles and relaxed 200 poses of the adsorbed gas. The path that is given began as the second potential's proposal. 5 of the lowest paths were then tried in DFT. The record gives one that runs downhill from the gas if there is one, and otherwise the lowest, preferring those without side reactions. Each saddle has a negative curvature in DFT, and was followed down on both sides. A lower path, or another reaction altogether, may exist. Any barrier between the gas and the path's start wasn't searched for in DFT.", "zero_point_terms": "They are harmonic, from the vibrations of 5 atoms at and around the reacting bonds, with all the others held. Each is for r²SCAN+rVV10's own states, and needn't suit a method whose value is between others.", "warnings": "The optimiser's points go through the program's interface for dynamics, which can warn of a trajectory's energy whenever the search jumps to an unrelated structure. A real change of electronic state at a given structure shows against its single point, and is then listed as a doubt."}, "known_errors": ["This sort of step missed our check against measurements. Against 10 barriers from the gas to the dissociation of H₂, CH₄ and NH₃ on elemental metals, derived from experiments, r²SCAN+rVV10 was off by 0.34 eV on average (55% of their mean size), and too low in 9. Of 24 differences over 0.3 eV between those cases, r²SCAN+rVV10 had the right sign in 24, and was off by 0.26 eV (35%) on average. Most of the references are for a rigid face, where ours relaxes. That of H₂ on Ru is on the way in from the gas, where ours is a later saddle. No precursor was checked.", "In 97 random steps of this kind, searched with one potential, a second search with twice the tries found a path more than 0.1 eV lower, or one with no barrier, in 16, where barriers averaged 0.9 eV. Three slower ones hadn't ended, and neither search can find a mechanism that wasn't among its routes.", "On our structures, mostly of non-metals, VASP's single points repeated 133 of r²SCAN+rVV10's barriers to 0.008 eV on average (1% of their mean size), and 159 reaction energies to 0.012 eV (1%). A finer k-mesh moved such values by under 0.01 eV on average (under 1%), and by 0.17 eV at most.", "Energies are electronic ones, extrapolated to no smearing, with no zero-point, thermal or entropy terms and no spin–orbit coupling. They hold for this slab and coverage, and the slab's size wasn't varied for this case."], "reacting_bonds": {"site_and_mechanism": "with the molecule's H brought to a Cu atom bonded to eight Cu, and its O to a Cu atom bonded to eight Cu", "bonds_to_break": ["H66–O65"], "pairs_that_the_search_drew_together": ["H66–Cu64", "O65–Cu49"]}, "outcome": "One saddle was found on the path.", "values": [{"quantity": "barrier", "definition": "The energy of the saddle less that of the path's start.", "eV": {"r²SCAN+rVV10": 0.82, "rev-vdW-DF2": 0.87, "RPBE": 1.11}, "agreement": "The slab's 2 methods with dispersion span 0.05 eV, or 6% of r²SCAN+rVV10's value.", "zero_point_term_to_add_eV": {"r²SCAN+rVV10": -0.2}}, {"quantity": "saddle's energy from the gas", "definition": "The energy of the saddle less that of the reactants apart. It's negative where the saddle lies below the gas's level.", "eV": {"r²SCAN+rVV10": 0.33, "rev-vdW-DF2": 0.53, "RPBE": 1.11}, "agreement": "The slab's 2 methods with dispersion agree on the sign, and span 0.20 eV, or 61% of r²SCAN+rVV10's value. RPBE, without dispersion, has the same sign as r²SCAN+rVV10.", "zero_point_term_to_add_eV": {"r²SCAN+rVV10": -0.13}}, {"quantity": "reverse barrier", "definition": "The energy of the saddle less that of the path's end.", "eV": {"r²SCAN+rVV10": 1.0, "rev-vdW-DF2": 0.81, "RPBE": 0.88}, "agreement": "The slab's 2 methods with dispersion span 0.19 eV, or 19% of r²SCAN+rVV10's value.", "zero_point_term_to_add_eV": {"r²SCAN+rVV10": -0.02}}, {"quantity": "adsorption energy", "definition": "The energy of the path's start less that of the reactants apart. It's negative where the gas binds, before it reacts. Only places near the reacting sites were searched.", "eV": {"r²SCAN+rVV10": -0.49, "rev-vdW-DF2": -0.35, "RPBE": 0.0}, "agreement": "The slab's 2 methods with dispersion agree on the sign, and span 0.14 eV, or 29% of r²SCAN+rVV10's value.", "zero_point_term_to_add_eV": {"r²SCAN+rVV10": 0.06}}, {"quantity": "reaction energy", "definition": "The energy of the path's end less that of the reactants apart. It's negative where the step releases energy. The product is the minimum in which this path ends, and may not be the lowest.", "eV": {"r²SCAN+rVV10": -0.66, "rev-vdW-DF2": -0.28, "RPBE": 0.23}, "agreement": "The slab's 2 methods with dispersion agree on the sign, and span 0.38 eV, or 58% of r²SCAN+rVV10's value. RPBE, without dispersion, has the opposite sign to r²SCAN+rVV10.", "zero_point_term_to_add_eV": {"r²SCAN+rVV10": -0.11}}, {"quantity": "reaction energy to the lowest product found", "definition": "The same equation's energy, to the lowest product of a separate search over sites and conformers, which a learned potential proposed and DFT relaxed. No path to that product was calculated. This case's series take this value. Its route or site, before it relaxed: with the molecule's H brought to a Cu atom bonded to eight Cu, and its O to a Cu atom bonded to eight Cu. In it O65 is bonded to H67, Cu55, Cu56, Cu51 and Cu52; H66 is bonded to Cu63 and Cu64.", "eV": {"r²SCAN+rVV10": -0.81, "rev-vdW-DF2": -0.36, "RPBE": 0.23}, "agreement": "The slab's 2 methods with dispersion agree on the sign, and span 0.45 eV, or 56% of r²SCAN+rVV10's value. RPBE, without dispersion, has the opposite sign to r²SCAN+rVV10."}], "rate_constants": {"about": "log₁₀ of rates in s⁻¹ over one saddle at one site, by harmonic transition-state theory. Each takes its method's energies, and r²SCAN+rVV10's quantum vibrations of the atoms that the zero-point terms cover, with those under 50 cm⁻¹ raised to that. The spread is that of the methods with dispersion. It isn't the whole error, since tunnelling, other paths, anharmonic motion and the other atoms' entropy are left out. None is given where a barrier is too low for the theory, or from a molecule that the method binds by under 3kT. They haven't been checked against measurements, and aren't rates of growth or etching.", "tables": [{"of": "From the gas over the saddle. It's for a free site and an ideal gas at 1 Torr, and holds while adsorbed molecules mostly desorb again. None is given where they would mostly fill the site.", "rates": [{"celsius": 100, "log10_per_second": {"r²SCAN+rVV10": -0.3, "rev-vdW-DF2": -2.9, "RPBE": -10.8}, "spread_in_decades": 2.6}, {"celsius": 200, "log10_per_second": {"r²SCAN+rVV10": 0.3, "rev-vdW-DF2": -1.8, "RPBE": -8.0}, "spread_in_decades": 2.1}, {"celsius": 300, "log10_per_second": {"r²SCAN+rVV10": 0.7, "rev-vdW-DF2": -1.0, "RPBE": -6.1}, "spread_in_decades": 1.7}, {"celsius": 400, "log10_per_second": {"r²SCAN+rVV10": 1.0, "rev-vdW-DF2": -0.5, "RPBE": -4.8}, "spread_in_decades": 1.5}]}, {"of": "From the path's start over the saddle. The molecule can desorb instead, so this doesn't rank gases by how readily they react.", "rates": [{"celsius": 100, "log10_per_second": {"r²SCAN+rVV10": 2.8, "rev-vdW-DF2": 2.1, "RPBE": null}, "spread_in_decades": 0.7}, {"celsius": 200, "log10_per_second": {"r²SCAN+rVV10": 4.6, "rev-vdW-DF2": 4.0, "RPBE": null}, "spread_in_decades": 0.6}, {"celsius": 300, "log10_per_second": {"r²SCAN+rVV10": 5.7, "rev-vdW-DF2": 5.3, "RPBE": null}, "spread_in_decades": 0.4}, {"celsius": 400, "log10_per_second": {"r²SCAN+rVV10": 6.6, "rev-vdW-DF2": 6.2, "RPBE": null}, "spread_in_decades": 0.4}]}, {"of": "Backwards from the path's end over the saddle.", "rates": [{"celsius": 100, "log10_per_second": {"r²SCAN+rVV10": -0.7, "rev-vdW-DF2": 1.8, "RPBE": 0.9}, "spread_in_decades": 2.5}, {"celsius": 200, "log10_per_second": {"r²SCAN+rVV10": 2.1, "rev-vdW-DF2": 4.1, "RPBE": 3.4}, "spread_in_decades": 2.0}, {"celsius": 300, "log10_per_second": {"r²SCAN+rVV10": 4.0, "rev-vdW-DF2": 5.6, "RPBE": 5.0}, "spread_in_decades": 1.6}, {"celsius": 400, "log10_per_second": {"r²SCAN+rVV10": 5.2, "rev-vdW-DF2": 6.7, "RPBE": 6.1}, "spread_in_decades": 1.5}]}]}, "states": {"about": "All of these are r²SCAN+rVV10's, unless a key names another method. An atom's number is its place in the cell, and a bonded neighbour is any atom within about 1.3 times the sum of the covalent radii, which at a saddle can be a mere contact. Energies count from the surface before the step, with any arriving gas far away. An imaginary wavenumber is from DFT's curvature along a direction that the optimiser's model gave, so its size is a lower limit. Stiff vibrations are the harmonic ones above 1300 cm⁻¹, of the atoms around the reacting bonds alone. Where a molecule has no bound empty level, its LUMO is a state of its box. A d band's centre is taken from 10 eV below the Fermi level to 5 eV above. The dipole is the whole cell's, and is positive where its positive end is on top.", "in_order": [{"state": "the surface before the step", "is": "a minimum", "bonded_neighbours_Å": {"Cu49": "8 Cu at 2.49 to 2.52", "Cu64": "8 Cu at 2.49 to 2.52"}, "bader_charges_e": {"Cu49": -0.02, "Cu64": -0.02}, "work_function_eV": 4.66, "d_band_centres_from_the_fermi_level_eV": {"Cu49": -2.52, "Cu64": -2.52}, "dipole_e_Å": 0.01}, {"state": "the arriving gas", "is": "a molecule of H₂O", "lengths_Å": {"H66–O65": 0.96}, "stiff_vibrations_per_cm": [1642, 3811, 3913], "bonded_neighbours_Å": {"O65": "H66 0.96, H67 0.96", "H66": "O65 0.96"}, "bader_charges_e": {"O65": -1.13, "H66": 0.57}, "homo_lumo_gap_eV": {"r²SCAN+rVV10": 7.22}}, {"state": "the path's start", "is": "a minimum", "energy_eV": -0.49, "lengths_Å": {"H66–O65": 0.97, "H66–Cu64": 4.43, "O65–Cu49": 2.17}, "stiff_vibrations_per_cm": [1609, 3709, 3808], "bonded_neighbours_Å": {"Cu49": "O65 2.17, 8 Cu at 2.53 to 2.56", "Cu64": "8 Cu at 2.48 to 2.52", "O65": "H66 0.97, H67 0.97, Cu49 2.17", "H66": "O65 0.97"}, "bader_charges_e": {"Cu49": 0.16, "Cu64": -0.03, "O65": -1.17, "H66": 0.59, "sum over the atoms from the gas": 0.01}, "work_function_eV": 4.14, "dipole_e_Å": 0.3}, {"state": "the saddle", "is": "a saddle", "energy_eV": 0.33, "lengths_Å": {"H66–O65": 1.38, "H66–Cu64": 1.8, "O65–Cu49": 2.04}, "imaginary_wavenumber_per_cm": 1262, "stiff_vibrations_per_cm": [3687], "bonded_neighbours_Å": {"Cu49": "O65 2.04, 8 Cu at 2.46 to 2.70", "Cu64": "H66 1.80, 8 Cu at 2.47 to 2.64", "O65": "H67 0.97, Cu52 2.04, Cu49 2.04", "H66": "Cu61 1.80, Cu64 1.80"}, "bader_charges_e": {"Cu49": 0.2, "Cu64": 0.02, "O65": -1.14, "H66": 0.12, "sum over the atoms from the gas": -0.44}, "work_function_eV": 4.29, "dipole_e_Å": 0.21, "other_bonds_since_the_reactants": "Cu52–O65 and Cu61–H66 formed"}, {"state": "the path's end", "is": "a minimum", "energy_eV": -0.66, "lengths_Å": {"H66–O65": 3.53, "H66–Cu64": 1.86, "O65–Cu49": 1.94}, "stiff_vibrations_per_cm": [3775], "bonded_neighbours_Å": {"Cu49": "O65 1.94, 8 Cu at 2.48 to 2.65", "Cu64": "8 Cu at 2.45 to 2.59", "O65": "H67 0.96, Cu52 1.94, Cu49 1.94", "H66": "Cu61 1.86"}, "bader_charges_e": {"Cu49": 0.24, "Cu64": 0.11, "O65": -1.17, "H66": -0.3, "sum over the atoms from the gas": -0.9}, "work_function_eV": 4.5, "dipole_e_Å": 0.09, "other_bonds_since_the_reactants": "Cu52–O65 and Cu61–H66 formed"}]}, "structures": {"about": "Positions in Å of the reacting groups and the atoms that hold them, with the vacuum along +z. The slab is periodic in its plane, so two bonded atoms may be printed a cell apart. The minima and saddles are r²SCAN+rVV10's.", "the path's start": "Cu49 5.03 5.03 11.42; Cu52 5.03 2.49 11.31; Cu61 2.49 5.04 11.30; Cu64 2.52 2.52 11.31; O65 5.07 5.13 13.59; H66 4.32 5.67 13.85; H67 5.85 5.64 13.82", "the saddle": "Cu49 5.10 5.12 11.41; Cu52 5.10 2.43 11.40; Cu61 2.46 5.02 11.33; Cu64 2.46 2.54 11.33; O65 4.53 3.77 12.83; H66 3.21 3.78 12.40; H67 4.72 3.77 13.78", "the path's end": "Cu49 5.05 5.10 11.42; Cu52 5.05 2.45 11.42; Cu61 2.46 5.04 11.34; Cu64 2.47 2.51 11.34; O65 4.69 3.78 12.80; H66 1.26 3.78 11.97; H67 5.30 3.78 13.54"}, "run_times": ["search for the step's paths with the learned potential PET-MAD and D3(BJ) (67 atoms): 1,272 s on 16 vCPUs (Intel Xeon).", "first guesses at the step's saddles with the learned potential PET-MAD and D3(BJ) (67 atoms): 261 s on 16 vCPUs (AMD EPYC).", "searches for saddles and their ends with a learned potential, and not DFT, 3 runs (67 atoms): 38 to 113 s each on one shared H100.", "turning groups about their bonds, with no energies: 2 s on 4 vCPUs (AMD EPYC).", "relaxations with a learned potential, and not DFT, 2 runs (67 atoms): 13 to 32 s each on one shared H100.", "checks of the proposed structures with the learned potential PET-MAD and D3(BJ), 2 runs (67 atoms): 12 to 91 s each on 8 vCPUs (AMD EPYC).", "r²SCAN+rVV10 relaxation in our DFT code, with the learned potential PET-MAD choosing the steps, 8 runs (64 to 67 atoms): 133 to 324 s each on 16 vCPUs (AMD EPYC, Intel Xeon).", "r²SCAN+rVV10 single point in our DFT code, with a search for lower electronic states, 11 runs (64 to 67 atoms): 414 to 1,094 s each on 16 vCPUs (AMD EPYC, Intel Xeon).", "r²SCAN+rVV10 relaxation of a molecule in our DFT code, with the learned potential PET-MAD choosing the steps (3 atoms): 12 s on 8 vCPUs (AMD EPYC).", "r²SCAN+rVV10 single point of a molecule in our DFT code, with a search for lower electronic states (3 atoms): 15 s on 8 vCPUs (AMD EPYC).", "r²SCAN+rVV10 search for saddles and their ends in our DFT code, with the learned potential PET-MAD choosing the steps (67 atoms): 2,554 s on 16 vCPUs (AMD EPYC).", "search for the lowest product with the learned potential PET-MAD and D3(BJ) (67 atoms): 206 s on 16 vCPUs (AMD EPYC).", "rev-vdW-DF2 single point in our DFT code, with a search for lower electronic states, 2 runs (64 to 67 atoms): 232 to 483 s each on 16 vCPUs (AMD EPYC, Intel Xeon).", "RPBE single point in our DFT code, with a search for lower electronic states, 2 runs (64 to 67 atoms): 590 to 602 s each on 16 vCPUs (Intel Xeon).", "rev-vdW-DF2 single point of a molecule in our DFT code, with a search for lower electronic states (3 atoms): 11 s on 8 vCPUs (AMD EPYC).", "RPBE single point of a molecule in our DFT code, with a search for lower electronic states (3 atoms): 6 s on 8 vCPUs (AMD EPYC).", "rev-vdW-DF2 single points on 3 structures in our DFT code, with a search for lower electronic states (67 atoms): 701 s on 16 vCPUs (AMD EPYC).", "RPBE single points on 3 structures in our DFT code, with a search for lower electronic states (67 atoms): 2,153 s on 16 vCPUs (Intel Xeon).", "r²SCAN+rVV10 force constants by finite differences in our DFT code, 4 runs (64 to 67 atoms): 817 to 3,702 s each on 16 vCPUs (AMD EPYC, Intel Xeon).", "r²SCAN+rVV10 force constants by finite differences in our DFT code (3 atoms): 35 s on 8 vCPUs (AMD EPYC)."]}